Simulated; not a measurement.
{"formula": "SrCaS2", "space_group": "P4/nmm", "property": "electronic permittivity and Born charges", "method": {"name": "HSE06 perturbation theory, with the ions held, on the structure from r²SCAN+rVV10", "program": "dft", "known_error": "In our tests of HSE06 on 19 crystals without moments, the electronic permittivity was typically 2% from the measured one, and at worst 35% too low."}, "notes": ["The indices and the reflectance, at normal incidence, hold well below the gap and above the vibrations, and the polarisability is by Clausius and Mossotti's relation. A single permittivity is a mean over directions, and the single index and the reflectance follow from the mean electronic permittivity. The principal indices are listed lowest first, and the birefringence is their spread.", "Tensors have x along a and y in the plane of a and b, and a Born tensor is that of the atom at its site's listed position, with a row for each direction of the field. An element's sites are numbered in the structure's order.", "The structure's stability wasn't tested in HSE06.", "The remaining notes are on the crystal's structure and ground state.", "The gap in r²SCAN+rVV10 is typically 20 to 30% too narrow, by our tests."], "caution": "Some of these results are doubtful; see the notes after them.", "structure": {"origin_choice": 2, "cell": {"a": 4.149, "c": 11.676}, "sites": [["Sr", "2c", 0.25, 0.25, 0.1288], ["Ca", "2c", 0.25, 0.25, 0.6211], ["S", "2c", 0.25, 0.25, 0.3813], ["S", "2c", 0.25, 0.25, 0.8683]], "relaxed_in": "r²SCAN+rVV10", "starting_structure": "a calculated one from the Open Quantum Materials Database"}, "values": {"electronic_permittivity": 4.32, "refractive_index": 2.08, "principal_refractive_indices": [2.079, 2.079, 2.08], "birefringence": 0.002, "reflectance_below_the_gap": 0.123, "electronic_polarisability_Å3_per_formula_unit": 12.6, "electronic_permittivity_tensor": [[4.32, 0, 0], [0, 4.32, 0], [0, 0, 4.33]], "born_charges_e": [{"site": "Sr", "mean": 2.36}, {"site": "Ca", "mean": 2.32, "tensor": [[2.31, 0, 0], [0, 2.31, 0], [0, 0, 2.33]]}, {"site": "S1", "mean": -2.32, "tensor": [[-2.32, 0, 0], [0, -2.32, 0], [0, 0, -2.34]]}, {"site": "S2", "mean": -2.35, "tensor": [[-2.35, 0, 0], [0, -2.35, 0], [0, 0, -2.36]]}]}, "ground_state": {"method": "r²SCAN+rVV10", "program": "dft", "energy_above_hull_meV_per_atom": 23, "magnetic_order": "none"}, "notes_on_the_results": {"notes": ["Those differ slightly, which adds to the error of any difference between the runs, and can by itself fail a check.", "The field's k-mesh was a little too coarse. So HSE06's response is corrected by two thirds of the change that r²SCAN shows from that mesh to a converged one, since HSE06's electronic permittivity changed by about that share in our tests. Uncorrected, the mean electronic permittivity is 4.25.", "The remaining notes are on the crystal's structure and ground state.", "Another structure of this formula, one from Alexandria in space group R-3m, lies 10 meV per atom below the crystal."]}, "run_times": {"this_property": ["HSE06 single point (8 atoms, 18 k-points): 13 s on 16 vCPUs (Intel Xeon).", "HSE06 DFPT permittivity and Born charges with their ground state (8 atoms, 18 k-points): 2.4 min on 16 vCPUs (Intel Xeon).", "r²SCAN DFPT permittivity and Born charges with their ground state (8 atoms, 18 k-points): 35 s on 4 vCPUs (Intel Xeon).", "r²SCAN DFPT permittivity and Born charges with their ground state (8 atoms, 100 k-points, further k-points of its own for the field's response): 10 s on 16 vCPUs (Intel Xeon).", "Together these used 46 vCPU-minutes."]}}